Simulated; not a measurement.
{"formula": "LaTe2", "space_group": "Immm", "property": "refractive index and optical absorption", "method": {"name": "r²SCAN+rVV10 by independent particles, moved to HSE06's gap, without excitons, local fields, phonons or spin–orbit coupling", "program": "dft", "known_error": "In our tests on 54 crystals with direct gaps over 1.2 eV, it missed the refractive index measured below the gap by 3% on average, while Abbe numbers were about a quarter too high, and absorption near the edge was often only half the measured."}, "notes": ["Coordinates of k are in the reciprocal axes of the conventional cell.", "The remaining notes are on the crystal's structure and ground state.", "The ground state's two gaps alone don't show whether spin–orbit coupling has inverted the bands."], "caution": "Some of these results are doubtful; see the notes after them.", "structure": {"cell": {"a": 4.55, "b": 6.313, "c": 14.764}, "sites": [["La", "4i", 0, 0, 0.3517], ["Te", "4g", 0, 0.2805, 0], ["Te", "4j", 0.5, 0, 0.2028]], "relaxed_in": "r²SCAN+rVV10", "starting_structure": "a calculated one from the Alexandria database"}, "values": {"refractive_index_at_long_wavelengths": 3.11, "electronic_permittivity": 9.66, "refractive_index_at_589_nm": 3.27, "refractive_index_at_589_nm_by_polarisation": {"along a": 3.08, "along b": 3.55, "along c": 3.19}, "birefringence_at_long_wavelengths": 0.507, "birefringence_at_589_nm": 0.467, "abbe_number": null, "onset_of_direct_absorption_at_1_per_μm_eV": 0.99, "onset_above_band_gap_eV": 0.56, "onset_of_direct_absorption_at_10_per_μm_eV": 1.93, "direct_absorption_at_589_nm_per_μm": 10, "efficiency_of_an_ideal_solar_cell_0.5_μm_thick_by_direct_absorption_percent": 7.9}, "ground_state": {"method": "r²SCAN+rVV10", "program": "dft", "energy_above_hull_meV_per_atom": 80, "magnetic_order": "none"}, "notes_on_the_results": {"notes": ["Every transition is moved up by 0.36 eV, which makes the least direct gap 0.82 eV, as in HSE06. The band gap in HSE06 is 0.43 eV, and without phonons nothing is absorbed between the two.", "The transition across r²SCAN+rVV10's least direct gap, at a point near k = (0, 0.48, 0), is weak: its Kane energy 2|p|²/m is 0.13 eV, as a mean over polarisations (0.00 along a, 0.00 along b and 0.40 along c). The first transition at that point whose mean Kane energy is 1 eV or more lies 1.12 eV higher.", "Some polarisation reaches 1 per μm at 0.85 eV, and at 1.05 eV all of them do, a spread of 0.20 eV. By axis, it is first reached at 1.05 eV along a, 1.01 eV along b and 0.85 eV along c.", "Up to 8 eV, the mean ε₂, smoothed by 0.1 eV, has peaks of 1.9 at 1.2 eV, 16 at 3.6 eV, 13 at 4.3 eV and 9.1 at 6.1 eV.", "Light of 589 nm lies above the direct gap, so the index there is the real part of a complex one, which we haven't tested and which can change fast with the wavelength. The mean index doesn't rise from 656 nm to 486, where it is 3.51 and 3.46, so it has no Abbe number.", "Sunlight (AM1.5G) offers 66.8 mA/cm² above the band gap of 0.43 eV, of which a film 500 nm thick on a mirror, with no reflection at its front, absorbs 48.5 by direct transitions. With only the radiative loss of a perfect absorber with that gap, a film's efficiency would be 7.9%. With so indirect a gap a real film also absorbs with a phonon's help, as silicon does, and could be far more efficient.", "Local fields, which are strong in a molecule or a molecular ion, would lower the index most along its bonds, and can halve the birefringence. If p, d or f levels of Te form a band edge, spin–orbit coupling mixes them, which can brighten a weak or forbidden transition, though not one that parity forbids, and can shrink the spread between polarisations. r²SCAN+rVV10 misplaces the f levels of La, so the transitions from or to them are unreliable.", "Spin–orbit coupling, which is left out, narrows the least direct gap by 0.21 eV, and may move the onsets by as much. A solar cell's efficiency could be far from this one.", "The onsets share the error of HSE06's gap. In our tests on 27 semiconductors to which it gave under 1 eV, HSE06 missed the measured gap by 0.2 eV on average.", "The remaining notes are on the crystal's structure and ground state.", "The crystal's relaxation began in space group C2/m with 6 atoms in the primitive cell, and ended within 0.03 Å of the higher symmetry of space group Immm.", "The crystal lies 80 meV per atom above another structure of this formula, one from the Materials Project in space group P4bm.", "In r²SCAN+rVV10, a gap as narrow as this crystal's is often half the real one, or less."]}, "run_times": {"this_property": ["HSE06 single point with band energies, 3 runs (6 atoms, 72 k-points): from 15 s (bands at 10 k-points) to 27 s (bands at 11 k-points) on 16 vCPUs, summing to 69 s.", "r²SCAN+rVV10 single point with independent-particle optics, 2 runs (6 atoms, 200 k-points): 2.3 min (1 k-point for the optics, 33 empty bands) and 20 min (61 empty bands, k·p interpolation between the k-points) on 4 vCPUs (Intel Xeon).", "Together these used 1.8 vCPU-hours."]}}